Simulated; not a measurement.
{"formula": "SrZr4(AsO4)6", "space_group": "R-3", "property": "point defect", "of": {"defect": "N on O's site", "site": ["O", "18f", 0.0131, 0.1811, 0.0862]}, "method": {"name": "HSE06 supercell at one k-point, with the atoms held where r²SCAN left them after a search in PBEsol, and corrected for its size", "program": "VASP 6.6.1, with our DFT code for the band gap and the permittivities, and pydefect 0.10.1 for the correction"}, "notes": ["Each charge's spin was chosen at a k-point that splits degenerate levels, and in PBEsol unless another came close there, so a higher one may be the true one. Only the nearest neighbours are listed, so longer bonds may be left out.", "The remaining notes are on the crystal's structure and ground state.", "The gap in r²SCAN is typically 20 to 30% too narrow, by our tests."], "caution": "Some of these results are doubtful; see the notes after them.", "structure": {"cell": {"a": 8.992, "c": 24.056}, "sites": [["Sr", "3a", 0, 0, 0], ["Zr", "6c", 0, 0, 0.1469], ["Zr", "6c", 0, 0, 0.3561], ["As", "18f", 0.0073, 0.287, 0.7477], ["O", "18f", 0.0131, 0.1811, 0.0862], ["O", "18f", 0.0019, 0.8111, 0.192], ["O", "18f", 0.0727, 0.2191, 0.4016], ["O", "18f", 0.0805, 0.216, 0.696]], "relaxed_in": "r²SCAN", "starting_structure": "a calculated one from the Materials Project"}, "values": {"host_band_gap_eV": 6.4, "stable_charges": [1, 0, -1], "transition_levels": [{"charges": "+1/0", "above_valence_band_eV": 1.55, "below_conduction_band_eV": 4.85}, {"charges": "0/-1", "above_valence_band_eV": 2.83, "below_conduction_band_eV": 3.58}]}, "ground_state": {"method": "r²SCAN", "program": "our DFT code", "energy_above_hull_meV_per_atom": 0, "magnetic_order": "none"}, "notes_on_the_results": {"notes": ["Charges from +1 to −1 were calculated, in a supercell of 105 atoms whose images lie 9.6 Å apart. There, at one mean-value k-point, away from Γ, VASP relaxed 13 defect structures with PBEsol, and then, with r²SCAN, the best at each charge that the defect held. A relaxation stops, often at its first step in the second functional, once it is predicted to gain under 4 meV more in the first or 8 meV in the second, and that gain is counted. One that runs out of steps may have up to 50 meV left. The size correction (after Kumagai and Oba) uses a static permittivity of 9.4 to 12.5 by axis. Of three sites it is on the one that is lowest at a charge of −1, by 0.00 and 0.19 eV in PBEsol. Its other charges were started only there, and on another site its levels may differ. Of the four sites that O has, only three were calculated.", "VASP then ran HSE06 on three of the defect's structures and on the perfect cell, with the atoms held. Those are the states that were stable in r²SCAN or might become so, and the hybrid hasn't tested any other charge. The valence-band top is the perfect cell's highest level, moved by r²SCAN's step from its k-point to the true top, and the gap of 6.4 eV is HSE06's by our DFT code.", "As the Fermi level rises through the gap, the defect's charge goes from +1 to 0, then −1. (+1/0) lies 1.55 eV above the valence-band top and 4.85 eV below the conduction-band bottom. (0/−1) lies 2.83 eV above the valence-band top and 3.58 eV below the conduction-band bottom.", "Counting from the valence-band top, the study from r²SCAN's energies, in the same gap, has (+1/0) at 1.57 eV; (0/−1) at 2.80 eV.", "At a charge of −1, it has 1 As at 1.69 Å, 1 Zr at 2.05 Å and 1 Sr at 2.52 Å, where O had 1 As at 1.69 Å, 1 Zr at 2.15 Å and 1 Sr at 2.60 Å. At a charge of 0, with one unpaired electron and 84% of the atoms' spin on one N, it has 1 As at 1.77 Å, 1 Zr at 2.25 Å and 1 Sr at 2.65 Å, where O had 1 As at 1.69 Å, 1 Zr at 2.15 Å and 1 Sr at 2.60 Å. At a charge of +1, with two unpaired electrons and 85% of the atoms' spin on one N, it has 1 As at 1.85 Å and 1 Zr at 2.37 Å, where O had 1 As at 1.69 Å and 1 Zr at 2.15 Å, and lies 0.3 Å off the site.", "HSE06 often makes so wide a gap too narrow, by a few tenths of an eV or, in the widest, by over 2 eV, so levels may lie further from one edge or both than is given, and one just inside the true gap may be missed."], "on_the_method": {"known_error": "Only two deep acceptors' levels were checked, which were 0.06 and 0.13 eV deeper than measured."}}, "run_times": {"this_property": ["Our DFT code, r²SCAN single point (35 atoms, 16 k-points): 10 s on 4 vCPUs (AMD EPYC).", "Our DFT code, HSE06 single point with band energies (35 atoms, 16 k-points, bands at 2 k-points): 2.6 min on 16 vCPUs (AMD EPYC).", "Our DFT code, r²SCAN single point with band energies (35 atoms, 50 k-points, bands at 4 k-points): 12 s on 16 vCPUs (AMD EPYC).", "Our DFT code, r²SCAN DFPT Γ-point phonons, permittivity and Born charges with their ground state (35 atoms, 16 k-points, further k-points of its own for the field's response): 83 s on 16 vCPUs (AMD EPYC).", "pydefect, finite-size charge corrections, 14 runs: 2 to 3 s each on 4 vCPUs, summing to 38 s.", "Its runs, timed or not, include those on the perfect crystal, and the semilocal search for the defect's structures."]}}